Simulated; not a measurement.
{"material": "amorphous SiO₂/largely crystalline HfO₂ with an oxide layer of 50% Eu and 50% Zr", "family": "dipole layers between amorphous silica and largely crystalline hafnia", "design": {"dopant": "Zr", "codopant": "Eu", "share": 50}, "added_cations_1e14_per_cm2": {"Eu": 3.63, "Zr": 3.63}, "method": "Learned potentials made this structure. NEP89 quenched the two films, and PET-MAD relaxed them, and then, with every mass set to 25 u, melted the middle of the stack at 5000 K, held it at 3200 K for 4.5 ps, cooled it to 1400 K in 9 ps and then to 100 K, and relaxed it. r²SCAN in VASP at 420 eV (PAW, Γ point, dipole correction) then relaxed it for up to 12 steps, towards 0.12 eV/Å. Atoms tagged 0 stayed where the potentials put them, and those tagged 2 moved as one body. A threshold shift is the vacuum step of a blank, which is the same stack with a layer of HfO₂, less this stack's. The learned potential is poor for open 4f shells, so it melted Y in place of Eu, and only the DFT relaxation tells the two apart. There Eu is trivalent, with its 4f electrons held in the core, so their levels are left out of the gap. Our DFT code has no PAW file of Eu, Gd or Yb with 4f in the core, so VASP calculated these cells. The undoped ones are our DFT code's.", "check_against_measurements": "This method missed its check: for six elements, differences between mean shifts were 0.32 V off, where 0.25 was allowed and predicting no change gives 0.44. That supports a large change's direction, and not its size. The other quantities are unchecked. No measured shift was compared for Eu. No measured shift was compared for Zr.", "limits": "There is no silicon channel, gate metal or fixed charge, and the layer was put at the interface by hand. The potentials have no explicit long-range electrostatics. PET-MAD's energies favour large dipoles more than r²SCAN's do, so it probably exaggerates differences between layers. The slab's free faces can set its gap. The melt's height is fixed by an assumed volume for each oxide, which the added thickness mostly repeats.", "note": "This is one small glass. Its step scatters from glass to glass by 0.6 to 1.2 V, depending on the layer, so only the mean of many is a prediction. A state's shares are of its weight inside VASP's PAW spheres, and another division would give other shares.", "zero_of_the_shifts": "The blank only adds HfO₂ to HfO₂, which should shift nothing, yet its vacuum step lies 0.26 ± 0.05 V from that of the stack with no layer, for an unknown cause. So the zero of these shifts is unsure by about that much, and those from the blank were mostly more negative than the measured ones.", "threshold_shift_of_all_cells_V": {"mean": -0.274, "standard_error": 0.07, "cells": 127, "mean_from_the_stack_with_no_layer": -0.013}, "r2SCAN": {"vacuum_step_hafnia_less_silica_eV": -2.012, "slab_gap_eV": 3.342, "highest_filled_state_shares": {"Si": 0.02, "O": 0.98, "Hf": 0.0, "Zr": 0.0, "Eu": 0.0}, "lowest_empty_state_shares": {"Si": 0.0, "O": 0.13, "Hf": 0.71, "Zr": 0.13, "Eu": 0.03}, "threshold_shift_V": 0.228, "largest_force_left_eV_per_angstrom": 0.084, "dopants": {"Eu": {"effective_coordination_number": 5.0, "oxygen_bond_angstrom": 2.312, "share_of_its_oxygens_on_Si": 0.5, "share_of_its_oxygens_on_Hf": 0.6}, "Zr": {"effective_coordination_number": 4.88, "oxygen_bond_angstrom": 2.049, "share_of_its_oxygens_on_Si": 0.42, "share_of_its_oxygens_on_Hf": 0.63}}, "Si_O_Si_bridges": 41, "oxygens_on_one_Si": 16, "O_O_bonds": 0}, "structure_from_the_learned_potentials": {"cell_angstrom": [10.5, 10.5, 29.0], "elements": "Si Si Si O O Si O Si O O O O O Si O Si O Si O O O Si O O Si O O O O O Si Si Si O Si Si O Si O O O O Si O Si O O O O O Si Si O O O Si Si O O O Si O O Si O O O O O O O O O O Hf O Hf Hf Hf O O Hf O O O O O O Hf Hf O Hf Hf O O Hf Hf O O Hf Hf Hf O O O Hf O Hf O Hf Hf O O O O O Hf O O Hf O O O O O O O O O O Hf O O O O O Hf O O Hf O O O Hf Zr O O O O Zr O O O O O O Eu Eu Zr O O O Eu Zr Eu O", "tags": "0111111110000101010111011111001000110011111001111100000000010000100101112111222211211221122121221212212121112212111211221111212112112221212222211111111111111111111111", "positions_angstrom": [[6.223, 4.49, 6.405], [5.264, 4.362, 9.089], [9.22, 2.122, 10.756], [3.28, 2.936, 12.31], [8.133, 8.416, 20.0], [2.66, 5.686, 9.524], [1.24, 4.852, 9.008], [2.866, 2.208, 13.716], [3.281, 5.185, 11.018], [4.187, 0.811, 5.754], [7.568, 8.087, 5.856], [6.368, 3.982, 7.933], [7.666, 4.291, 5.657], [1.157, 7.983, 15.152], [9.73, 7.758, 7.337], [3.418, 0.04, 11.488], [4.166, 2.169, 7.948], [8.384, 3.554, 13.431], [9.373, 4.705, 7.591], [9.601, 3.321, 14.536], [8.927, 2.978, 18.306], [8.902, 7.152, 16.3], [4.89, 8.663, 6.209], [8.619, 5.592, 16.512], [6.042, 9.19, 11.721], [5.995, 5.69, 9.775], [5.672, 7.798, 10.953], [6.817, 10.101, 10.681], [3.679, 10.112, 8.048], [10.27, 10.38, 7.065], [7.447, 0.088, 9.253], [9.988, 9.17, 8.078], [6.169, 7.696, 6.665], [6.127, 0.39, 8.23], [5.402, 7.163, 9.416], [4.231, 4.023, 11.618], [9.416, 6.224, 5.307], [9.2, 7.764, 5.802], [9.746, 3.429, 9.969], [3.775, 4.746, 8.569], [1.348, 8.74, 13.776], [7.753, 7.906, 15.487], [1.278, 8.437, 10.18], [8.571, 9.499, 8.756], [10.389, 3.931, 8.604], [3.842, 7.112, 9.1], [8.195, 1.452, 9.672], [8.47, 2.716, 12.07], [1.684, 6.923, 10.17], [6.901, 8.619, 12.967], [9.216, 4.729, 5.961], [3.746, 9.859, 6.428], [6.428, 7.874, 8.288], [5.076, 3.48, 5.799], [2.205, 9.547, 5.887], [0.645, 10.102, 5.731], [0.906, 2.618, 6.062], [0.977, 9.071, 8.699], [0.717, 1.18, 5.259], [5.14, 3.385, 10.398], [3.995, 2.358, 6.328], [5.842, 6.102, 6.366], [2.51, 2.918, 5.936], [4.596, 0.791, 8.711], [4.148, 0.816, 10.275], [0.59, 2.769, 7.682], [10.373, 3.712, 5.385], [10.481, 8.698, 11.152], [10.183, 8.895, 5.036], [1.061, 9.036, 16.371], [8.175, 5.136, 13.205], [5.247, 4.551, 12.793], [9.729, 4.587, 22.142], [2.517, 0.76, 12.691], [7.902, 4.722, 18.306], [4.212, 0.724, 20.066], [0.98, 0.452, 22.435], [6.229, 8.36, 23.532], [2.725, 3.114, 23.534], [6.229, 9.834, 22.142], [4.469, 5.907, 20.309], [9.737, 1.787, 19.772], [6.228, 1.862, 21.949], [9.172, 8.001, 17.714], [0.96, 0.59, 20.271], [4.477, 1.817, 23.907], [0.979, 1.822, 23.907], [2.916, 8.928, 18.365], [4.529, 10.058, 18.459], [9.728, 3.116, 23.534], [2.73, 9.837, 22.148], [9.729, 7.106, 19.813], [6.226, 3.112, 23.533], [1.135, 6.039, 20.362], [0.979, 7.07, 23.907], [9.732, 8.364, 23.536], [1.108, 9.855, 18.122], [2.729, 1.864, 21.948], [10.23, 7.103, 15.288], [4.478, 0.45, 22.433], [4.476, 5.698, 22.427], [8.184, 9.811, 18.467], [6.232, 7.11, 21.945], [1.206, 3.81, 16.94], [7.974, 1.817, 23.905], [2.876, 2.615, 16.508], [4.47, 8.976, 16.23], [2.536, 1.851, 19.888], [7.98, 7.067, 23.9], [0.978, 5.703, 22.431], [6.278, 7.457, 19.839], [0.975, 4.264, 23.96], [0.833, 3.162, 19.938], [6.294, 9.174, 18.41], [4.158, 4.308, 16.575], [4.477, 4.258, 23.955], [1.297, 4.711, 18.774], [2.179, 1.11, 17.965], [9.735, 1.866, 21.95], [2.729, 8.362, 23.534], [6.164, 0.307, 14.412], [6.815, 3.737, 16.711], [4.324, 2.433, 14.631], [4.572, 1.11, 17.022], [7.977, 4.26, 23.956], [7.907, 5.905, 20.136], [9.731, 9.837, 22.147], [4.556, 8.472, 20.089], [2.828, 6.128, 18.285], [6.228, 4.584, 22.142], [2.786, 7.446, 19.851], [8.136, 0.606, 20.094], [4.48, 7.065, 23.9], [2.727, 7.114, 21.947], [9.739, 7.116, 21.948], [7.921, 0.116, 16.514], [7.977, 5.699, 22.429], [3.138, 3.423, 18.787], [2.725, 4.586, 22.145], [7.978, 0.448, 22.434], [4.481, 9.507, 23.959], [7.977, 9.509, 23.959], [0.981, 9.512, 23.964], [7.746, 9.692, 14.634], [0.409, 10.072, 12.492], [5.537, 6.05, 14.862], [7.17, 2.888, 14.306], [6.374, 3.789, 19.307], [9.379, 10.289, 13.757], [5.619, 4.036, 15.036], [2.014, 3.379, 14.527], [10.35, 1.114, 11.289], [9.945, 5.478, 18.613], [2.323, 9.483, 10.963], [0.792, 8.403, 19.538], [5.971, 6.297, 18.113], [4.143, 6.831, 16.353], [0.55, 4.843, 15.161], [4.431, 0.161, 15.243], [2.172, 6.706, 15.353], [2.512, 1.075, 15.094], [4.655, 9.843, 12.31], [8.327, 2.272, 16.19], [4.815, 4.643, 18.723], [6.48, 6.346, 12.837], [9.906, 0.457, 18.191]]}, "structure_after_r2SCAN": {"cell_angstrom": [10.5, 10.5, 29.0], "elements": "Si Si Si O O Si O Si O O O O O Si O Si O Si O O O Si O O Si O O O O O Si Si Si O Si Si O Si O O O O Si O Si O O O O O Si Si O O O Si Si O O O Si O O Si O O O O O O O O O O Hf O Hf Hf Hf O O Hf O O O O O O Hf Hf O Hf Hf O O Hf Hf O O Hf Hf Hf O O O Hf O Hf O Hf Hf O O O O O Hf O O Hf O O O O O O O O O O Hf O O O O O Hf O O Hf O O O Hf Zr O O O O Zr O O O O O O Eu Eu Zr O O O Eu Zr Eu O", "tags": "0111111110000101010111011111001000110011111001111100000000010000100101112111222211211221122121221212212121112212111211221111212112112221212222211111111111111111111111", "positions_angstrom": [[6.223, 4.49, 6.405], [5.255, 4.372, 9.058], [9.221, 2.073, 10.632], [3.191, 2.835, 12.125], [8.162, 8.073, 19.806], [2.638, 5.672, 9.447], [1.242, 4.849, 8.936], [2.864, 2.065, 13.539], [3.237, 5.143, 10.937], [4.187, 0.811, 5.754], [7.568, 8.087, 5.856], [6.368, 3.982, 7.933], [7.666, 4.291, 5.657], [1.128, 7.828, 14.942], [9.73, 7.758, 7.337], [3.401, -0.026, 11.428], [4.166, 2.169, 7.948], [8.352, 3.473, 13.2], [9.373, 4.705, 7.591], [9.547, 3.084, 14.273], [8.894, 2.621, 18.04], [8.897, 6.871, 16.084], [4.89, 8.663, 6.209], [8.725, 5.28, 16.248], [6.027, 9.25, 11.67], [5.934, 5.719, 9.821], [5.566, 7.923, 10.851], [6.85, 10.179, 10.682], [3.679, 10.112, 8.048], [10.27, 10.38, 7.065], [7.456, 0.099, 9.206], [9.988, 9.17, 8.078], [6.169, 7.696, 6.665], [6.127, 0.39, 8.23], [5.347, 7.191, 9.368], [4.15, 3.947, 11.504], [9.416, 6.224, 5.307], [9.2, 7.764, 5.802], [9.79, 3.434, 9.986], [3.783, 4.751, 8.504], [1.351, 8.631, 13.596], [7.712, 7.606, 15.306], [1.282, 8.388, 10.146], [8.571, 9.499, 8.756], [10.389, 3.931, 8.604], [3.798, 7.1, 9.022], [8.242, 1.469, 9.487], [8.339, 2.572, 11.884], [1.656, 6.874, 10.133], [6.857, 8.592, 12.887], [9.216, 4.729, 5.961], [3.746, 9.859, 6.428], [6.428, 7.874, 8.288], [5.076, 3.48, 5.799], [2.205, 9.547, 5.887], [0.645, 10.102, 5.731], [0.906, 2.618, 6.062], [0.977, 9.071, 8.699], [0.717, 1.18, 5.259], [5.121, 3.347, 10.316], [3.995, 2.358, 6.328], [5.842, 6.102, 6.366], [2.51, 2.918, 5.936], [4.596, 0.791, 8.711], [4.172, 0.777, 10.273], [0.59, 2.769, 7.682], [10.373, 3.712, 5.385], [10.482, 8.676, 11.105], [10.183, 8.895, 5.036], [1.009, 8.856, 16.177], [8.256, 5.061, 12.941], [5.151, 4.474, 12.677], [9.753, 4.242, 21.864], [2.414, 0.69, 12.537], [7.944, 4.385, 18.066], [4.213, 0.378, 19.798], [1.004, 0.107, 22.157], [6.253, 8.015, 23.254], [2.749, 2.768, 23.256], [6.253, 9.489, 21.865], [4.485, 5.565, 20.047], [9.76, 1.466, 19.504], [6.252, 1.516, 21.671], [9.167, 7.651, 17.527], [1.019, 0.261, 20.022], [4.501, 1.472, 23.629], [1.002, 1.477, 23.629], [2.981, 8.564, 18.028], [4.56, 9.771, 18.16], [9.752, 2.77, 23.256], [2.754, 9.492, 21.87], [9.754, 6.773, 19.556], [6.249, 2.767, 23.256], [1.149, 5.708, 20.118], [1.003, 6.725, 23.63], [9.756, 8.02, 23.258], [1.166, 9.559, 17.955], [2.753, 1.519, 21.671], [10.2, 6.955, 15.046], [4.502, 0.105, 22.156], [4.5, 5.353, 22.149], [8.216, 9.479, 18.316], [6.256, 6.765, 21.667], [1.181, 3.517, 16.758], [7.998, 1.472, 23.627], [2.847, 2.38, 16.34], [4.62, 8.913, 15.999], [2.572, 1.538, 19.638], [8.003, 6.722, 23.623], [1.002, 5.358, 22.153], [6.291, 7.156, 19.606], [0.998, 3.919, 23.683], [0.852, 2.812, 19.679], [6.313, 8.895, 18.249], [4.093, 4.062, 16.336], [4.501, 3.913, 23.677], [1.329, 4.387, 18.566], [2.226, 0.801, 17.734], [9.758, 1.521, 21.672], [2.753, 8.017, 23.256], [6.482, 0.39, 14.466], [6.723, 3.568, 16.53], [4.386, 2.242, 14.303], [4.628, 0.954, 16.83], [8.001, 3.914, 23.678], [7.956, 5.582, 19.878], [9.755, 9.492, 21.869], [4.553, 8.135, 19.817], [2.819, 5.811, 18.053], [6.252, 4.239, 21.864], [2.807, 7.12, 19.599], [8.17, 0.299, 19.896], [4.504, 6.72, 23.623], [2.751, 6.769, 21.669], [9.763, 6.771, 21.67], [7.977, -0.268, 16.429], [8.001, 5.354, 22.152], [3.168, 3.127, 18.56], [2.749, 4.241, 21.868], [8.002, 0.103, 22.156], [4.505, 9.162, 23.681], [8.001, 9.164, 23.682], [1.005, 9.167, 23.686], [7.809, 9.436, 14.556], [0.396, 10.047, 12.441], [5.515, 5.956, 14.672], [7.084, 2.93, 14.055], [6.422, 3.515, 19.1], [9.406, 10.186, 13.764], [5.524, 3.956, 14.808], [2.018, 3.175, 14.396], [10.327, 1.053, 11.193], [9.979, 5.144, 18.375], [2.416, 9.344, 10.891], [0.854, 8.063, 19.311], [6.0, 6.038, 17.889], [4.111, 6.752, 16.201], [0.45, 4.643, 14.981], [4.602, 0.111, 15.005], [2.153, 6.571, 15.144], [2.61, 0.874, 14.922], [4.663, 9.913, 12.357], [8.119, 1.94, 15.841], [4.878, 4.34, 18.415], [6.49, 6.249, 12.583], [9.945, 0.086, 18.032]]}, "run_times": ["melt and quench of 2 cells with the learned potential PET-MAD, 64 runs (166 atoms): 3,130 to 5,239 s each on 4 vCPUs (AMD EPYC, Intel Xeon).", "r²SCAN relaxation in VASP, 128 runs (166 atoms): 823 to 12,157 s each on 16 vCPUs (AMD EPYC, Intel Xeon).", "HSE06 single point in VASP, 4 runs (166 atoms): 1,653 to 2,322 s each on 16 vCPUs (AMD EPYC, Intel Xeon)."]}